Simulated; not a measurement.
{"material": "BeCo on 4H-SiC(000-1)", "family": "contacts to silicon carbide", "design": {"semiconductor": "4H-SiC", "face": "(000-1)", "contact": "BeCo"}, "name": "BeCo on 4H-SiC(000-1)", "semiconductor": "4H-SiC", "semiconductor_face": "(000-1)", "contact": "BeCo", "contact_structure": "relaxed from COD 9008806", "contact_space_group": "Pm-3m", "spin": "parallel moments", "terminating_element": null, "segregated_element": null, "method": "Periodic cells of alternating semiconductor and contact, each with two interfaces and its own orientation of the contact, which takes the strain. The learned potential PET-MAD chose each cell's endings and arrangement. Our DFT code then relaxed all but the semiconductor's middle in r²SCAN (PAW, 480 eV). A barrier joins r²SCAN's Fermi level to the bulk's HSE06 band edges through the electrostatic potential in that middle, with spin–orbit coupling in the valence edge. It is the named face's, and the interface energy is the mean of that face's and the opposite one's. The interface energy is against the bulk semiconductor and the strained contact, whose strain energy is the learned potential's, at the chemical potentials given, which are in the middle of any range that is left free, and against the pure element for any added atoms. That with no reservoir has each cell at the potentials that favour it least, of those that the two crystals allow. A relaxation has settled once its forces are under 0.12 eV/Å and the next step promises under 0.03 eV, or once they are under 0.35 eV/Å and two steps have gained under 0.03 eV.", "check_against_measurements": {"summary": "This method failed its comparison with measurements on such contacts. Against 8 published barriers of cleanly laid or reacted contacts on bare 6H-SiC, it was 0.39 eV off (root mean square), and 0.18 eV too high on average. Seven more, on oxygen-covered 3C-SiC, were 0.71 eV too low. Over all 15, the difference between two contacts was 0.51 eV off, which is worse than the 0.41 eV of predicting none, and had the right sign in only 12 of 23 pairs that differ by 0.2 eV or more. Most compounds, and interface energies, are unchecked. The calculated gaps are 0.11 to 0.14 eV under the measured ones in Hara's thesis (Kyoto University). So these values are this method's, and aren't known to be a real contact's.", "properties": {}}, "notes": ["on this polar face the barrier is rough, as the potential's slope in the semiconductor's middle is followed in a straight line to the face", "every interface is clean and at 0 K; the search lets the outer 3 to 4 Å of each crystal mix, which for a reactive metal can take up most or all of the contact, as that may be only 11 Å thick", "the search is short and can miss the lowest arrangement, and the barriers have no image lowering or band bending", "the k-mesh is shifted to leave out the zone's centre, so states at a band's very edge aren't sampled; a negative barrier means that the Fermi level lies in the band, and its size is rough", "VASP supplied the band edges' small steps from the k-mesh to the true extrema, and the spin–orbit shift", "the learned potential has no spin; in r²SCAN the moments were set parallel and no other order was tried, though the real crystal may be antiferromagnetic or nonmagnetic", "the search could add or remove outer atoms, so the element that meets the contact needn't be the one that usually ends this face"], "caution": "Some of these results are doubtful; see the notes after them.", "electron_barrier_eV": 1.18, "hole_barrier_eV": 1.96, "hse06_band_gap_eV": 3.14, "interface_energy_J_per_m2": 1.09, "interface_energy_with_no_reservoir_J_per_m2": 1.62, "values_are": "means over the cells", "cells_without_a_result": 0, "barrier_standard_error_eV": 0.19, "barrier_standard_error_is": "from the 0.27 eV by which such a contact's cells usually scatter", "chemical_potentials_against_the_elements_eV": {"Si": -0.36, "C": -0.36, "Be": -0.19, "Co": -0.19}, "cells": [{"contact_face": "(100)", "contact_strains_percent": [3.5, -0.4], "area_angstrom2": 41.0, "formula": "C40Be31Co35Si45", "electron_barrier_eV": 1.13, "hole_barrier_eV": 2.0, "interface_energy_J_per_m2": 1.04, "rough_electron_barrier_at_the_opposite_face_eV": 1.01, "k_mesh": [6, 4, 1], "largest_force_eV_per_angstrom": 0.063, "relaxation_settled": true, "thickest_mixed_layer_angstrom": 0.0, "contact_atoms": 66, "contact_atoms_over_3.6_angstrom_from_the_semiconductors": 42, "structure_from_the_learned_potential": {"lattice_angstrom": [[4.614, 2.664, 0.0], [-6.152, 5.327, 0.0], [-4.174, 1.413, 35.705]], "species": ["Co", "Co", "Co", "Co", "Co", "Co", "Be", "Be", "Be", "Be", "Be", "Be", "Co", "Co", "Co", "Co", "Co", "Si", "Si", "Si", "Si", "Si", "C", "C", "C", "C", "C", "Si", "Si", "Si", "Si", "Si", "C", "C", "C", "C", "C", "Si", "Si", "Si", "Si", "Si", "C", "C", "C", "C", "C", "Si", "Si", "Si", "Si", "Si", "C", "C", "C", "C", "C", "Si", "Si", "Si", "Si", "Si", "C", "C", "C", "C", "C", "Si", "Si", "Si", "Si", "Si", "C", "C", "C", "C", "C", "Si", "Si", "Si", "Si", "Si", "C", "C", "C", "C", "C", "Si", "Si", "Si", "Si", "Si", "C", "C", "C", "C", "C", "Si", "Si", "Si", "Si", "Si", "Be", "Co", "Co", "Co", "Co", "Co", "Co", "Be", "Be", "Be", "Be", "Be", "Be", "Co", "Co", "Co", "Co", "Co", "Co", "Be", "Be", "Be", "Be", "Be", "Be", "Co", "Co", "Co", "Co", "Co", "Co", "Be", "Be", "Be", "Be", "Be", "Be", "Co", "Co", "Co", "Co", "Co", "Co", "Be", "Be", "Be", "Be", "Be", "Be"], "cartesian_positions_angstrom": [[3.135, 3.057, -14.446], [-0.408, 3.868, -14.448], [-1.703, 6.132, -14.443], [0.878, 1.68, -14.408], [-2.73, 2.604, -14.409], [-4.018, 4.795, -14.333], [-5.932, 5.217, -13.289], [0.005, 5.589, -13.29], [-2.096, 4.439, -13.21], [-3.366, 6.637, -13.206], [-0.93, 2.139, -13.201], [1.378, 3.476, -13.201], [1.029, 1.409, -11.942], [-2.893, 2.885, -11.934], [3.13, 3.158, -11.867], [-0.321, 3.812, -11.869], [-1.581, 6.197, -11.833], [-3.077, 5.328, -10.456], [0.007, 5.369, -10.346], [-6.115, 5.321, -10.351], [1.516, 2.752, -10.33], [-1.474, 2.606, -10.336], [1.558, 0.906, -9.801], [-3.053, 3.565, -9.799], [-1.531, 6.225, -9.741], [3.104, 3.535, -9.714], [-0.004, 3.592, -9.713], [-4.612, 6.225, -7.888], [-3.068, 3.551, -7.888], [-1.545, 6.213, -7.868], [3.083, 3.54, -7.841], [-0.009, 3.567, -7.84], [-4.612, 4.443, -7.281], [1.542, 4.444, -7.256], [0.004, 1.78, -7.256], [-3.078, 7.096, -7.248], [-1.548, 4.445, -7.247], [0.004, 1.776, -5.349], [-4.612, 4.442, -5.361], [-3.077, 7.101, -5.347], [1.539, 4.445, -5.349], [-1.542, 4.442, -5.346], [1.538, 0.887, -4.727], [-3.078, 3.554, -4.727], [-1.535, 6.218, -4.729], [3.076, 3.553, -4.729], [0.001, 3.553, -4.729], [1.538, 0.888, -2.832], [-3.076, 3.552, -2.832], [-1.538, 6.215, -2.832], [3.076, 3.552, -2.832], [0.0, 3.552, -2.832], [-3.076, 5.327, -2.209], [-1.538, 2.664, -2.209], [0.0, 5.327, -2.209], [0.0, 0.0, -2.209], [1.538, 2.664, -2.209], [-3.076, 5.327, -0.315], [-1.538, 2.664, -0.315], [0.0, 5.327, -0.315], [0.0, 0.0, -0.315], [1.538, 2.664, -0.315], [1.538, 0.888, 0.315], [-3.076, 3.552, 0.315], [-1.538, 6.215, 0.315], [3.076, 3.552, 0.315], [0.0, 3.552, 0.315], [1.538, 0.888, 2.203], [-3.076, 3.552, 2.203], [-1.538, 6.215, 2.203], [3.076, 3.552, 2.203], [0.0, 3.552, 2.203], [0.0, 1.776, 2.826], [-4.614, 4.44, 2.826], [-3.076, 7.103, 2.826], [1.538, 4.44, 2.826], [-1.538, 4.44, 2.826], [0.0, 1.78, 4.729], [-4.614, 4.436, 4.709], [-3.079, 7.104, 4.709], [1.532, 4.436, 4.716], [-1.534, 4.437, 4.729], [1.542, 0.88, 5.346], [-3.079, 3.542, 5.34], [-1.542, 6.222, 5.345], [3.067, 3.553, 5.34], [0.008, 3.556, 5.406], [3.059, 3.552, 7.214], [-3.081, 3.533, 7.214], [-1.56, 6.235, 7.222], [-4.606, 6.183, 7.223], [0.004, 3.551, 7.326], [-3.047, 5.276, 7.844], [-0.028, 0.047, 7.845], [-1.552, 2.652, 7.867], [1.584, 2.6, 7.91], [-0.029, 5.396, 7.911], [-2.852, 4.976, 9.724], [-0.19, 0.367, 9.725], [-1.538, 2.662, 9.767], [-0.358, 6.0, 9.762], [1.944, 2.012, 9.764], [0.792, 4.004, 10.136], [-2.293, 6.665, 11.007], [-4.6, 5.331, 11.008], [-1.056, 4.423, 11.103], [0.229, 2.196, 11.105], [-3.28, 3.14, 11.119], [2.62, 3.577, 11.119], [0.784, 3.998, 12.462], [2.072, 1.767, 12.459], [-0.504, 6.229, 12.46], [-2.808, 4.903, 12.483], [-0.228, 0.434, 12.483], [-1.517, 2.669, 12.522], [-2.289, 6.662, 13.673], [-4.596, 5.33, 13.673], [-1.007, 4.448, 13.693], [2.58, 3.547, 13.695], [0.28, 2.219, 13.694], [-3.321, 3.113, 13.694], [2.073, 1.775, 14.954], [0.79, 3.997, 14.956], [-0.498, 6.222, 14.954], [-0.24, 0.444, 14.951], [-1.521, 2.662, 14.952], [-2.803, 4.888, 14.951], [2.58, 3.552, 16.226], [-3.314, 3.109, 16.216], [-4.598, 5.33, 16.207], [0.274, 2.22, 16.215], [-1.008, 4.437, 16.214], [-2.289, 6.66, 16.208], [2.071, 1.781, 17.484], [0.793, 3.994, 17.486], [-0.494, 6.215, 17.479], [-0.245, 0.447, 17.484], [-1.52, 2.655, 17.486], [-2.803, 4.887, 17.479], [2.579, 3.549, 18.779], [-3.312, 3.108, 18.75], [-4.601, 5.328, 18.745], [0.274, 2.218, 18.757], [-1.008, 4.433, 18.747], [-2.287, 6.66, 18.748], [2.08, 1.769, 20.017], [0.788, 4.007, 20.018], [-0.491, 6.207, 19.992], [-0.244, 0.438, 20.018], [-1.527, 2.66, 20.018], [-2.804, 4.891, 19.992]]}, "structure_relaxed_in_r2scan": {"lattice_angstrom": [[4.614, 2.664, 0.0], [-6.152, 5.327, 0.0], [-4.081, 1.118, 35.83]], "species": ["Co", "Co", "Co", "Co", "Co", "Co", "Be", "Be", "Be", "Be", "Be", "Be", "Co", "Co", "Co", "Co", "Co", "Si", "Si", "Si", "Si", "Si", "C", "C", "C", "C", "C", "Si", "Si", "Si", "Si", "Si", "C", "C", "C", "C", "C", "Si", "Si", "Si", "Si", "Si", "C", "C", "C", "C", "C", "Si", "Si", "Si", "Si", "Si", "C", "C", "C", "C", "C", "Si", "Si", "Si", "Si", "Si", "C", "C", "C", "C", "C", "Si", "Si", "Si", "Si", "Si", "C", "C", "C", "C", "C", "Si", "Si", "Si", "Si", "Si", "C", "C", "C", "C", "C", "Si", "Si", "Si", "Si", "Si", "C", "C", "C", "C", "C", "Si", "Si", "Si", "Si", "Si", "Be", "Co", "Co", "Co", "Co", "Co", "Co", "Be", "Be", "Be", "Be", "Be", "Be", "Co", "Co", "Co", "Co", "Co", "Co", "Be", "Be", "Be", "Be", "Be", "Be", "Co", "Co", "Co", "Co", "Co", "Co", "Be", "Be", "Be", "Be", "Be", "Be", "Co", "Co", "Co", "Co", "Co", "Co", "Be", "Be", "Be", "Be", "Be", "Be"], "cartesian_positions_angstrom": [[3.106, 3.315, -14.457], [-0.448, 4.107, -14.568], [-1.749, 6.362, -14.486], [0.808, 1.936, -14.592], [-2.852, 2.955, -14.485], [-4.099, 5.117, -14.385], [-5.996, 5.321, -13.216], [-0.057, 5.811, -13.318], [-2.115, 4.657, -13.283], [-3.351, 6.878, -13.179], [-1.216, 2.456, -13.254], [1.378, 3.895, -13.275], [0.747, 1.885, -12.33], [-2.993, 3.259, -11.869], [3.09, 3.367, -11.86], [-0.382, 4.025, -11.944], [-1.629, 6.292, -11.813], [-3.074, 5.313, -10.448], [0.002, 5.387, -10.295], [-6.107, 5.361, -10.382], [1.534, 2.658, -10.352], [-1.482, 2.634, -10.393], [1.572, 0.873, -9.75], [-3.041, 3.563, -9.756], [-1.539, 6.242, -9.731], [3.093, 3.549, -9.741], [0.018, 3.568, -9.74], [-4.606, 6.208, -7.865], [-3.067, 3.552, -7.878], [-1.549, 6.223, -7.87], [3.075, 3.547, -7.87], [-0.007, 3.561, -7.86], [-4.613, 4.433, -7.249], [1.539, 4.442, -7.252], [-0.0, 1.776, -7.256], [-3.078, 7.106, -7.239], [-1.542, 4.446, -7.244], [0.0, 1.778, -5.356], [-4.614, 4.439, -5.352], [-3.078, 7.106, -5.348], [1.54, 4.442, -5.354], [-1.54, 4.443, -5.35], [1.536, 0.889, -4.722], [-3.077, 3.554, -4.721], [-1.54, 6.218, -4.72], [3.077, 3.555, -4.721], [0.0, 3.554, -4.724], [1.538, 0.888, -2.832], [-3.076, 3.552, -2.832], [-1.538, 6.215, -2.832], [3.076, 3.552, -2.832], [0.0, 3.552, -2.832], [-3.076, 5.327, -2.209], [-1.538, 2.664, -2.209], [0.0, 5.327, -2.209], [0.0, 0.0, -2.209], [1.538, 2.664, -2.209], [-3.076, 5.327, -0.315], [-1.538, 2.664, -0.315], [0.0, 5.327, -0.315], [0.0, 0.0, -0.315], [1.538, 2.664, -0.315], [1.538, 0.888, 0.315], [-3.076, 3.552, 0.315], [-1.538, 6.215, 0.315], [3.076, 3.552, 0.315], [0.0, 3.552, 0.315], [1.538, 0.888, 2.203], [-3.076, 3.552, 2.203], [-1.538, 6.215, 2.203], [3.076, 3.552, 2.203], [0.0, 3.552, 2.203], [0.0, 1.776, 2.826], [-4.614, 4.44, 2.826], [-3.076, 7.103, 2.826], [1.538, 4.44, 2.826], [-1.538, 4.44, 2.826], [0.001, 1.782, 4.734], [-4.612, 4.436, 4.711], [-3.078, 7.108, 4.712], [1.534, 4.436, 4.719], [-1.535, 4.437, 4.734], [1.546, 0.878, 5.338], [-3.079, 3.54, 5.34], [-1.543, 6.226, 5.34], [3.067, 3.557, 5.339], [0.01, 3.559, 5.407], [3.063, 3.554, 7.22], [-3.079, 3.539, 7.221], [-1.559, 6.242, 7.221], [-4.601, 6.183, 7.218], [0.006, 3.555, 7.34], [-3.04, 5.279, 7.84], [-0.023, 0.055, 7.839], [-1.552, 2.655, 7.875], [1.594, 2.588, 7.902], [-0.034, 5.413, 7.907], [-2.85, 4.993, 9.723], [-0.176, 0.365, 9.72], [-1.539, 2.668, 9.776], [-0.343, 5.99, 9.773], [1.938, 2.04, 9.765], [0.794, 4.016, 10.214], [-2.282, 6.673, 11.006], [-4.59, 5.345, 11.012], [-1.063, 4.429, 11.129], [0.227, 2.2, 11.124], [-3.266, 3.16, 11.146], [2.642, 3.587, 11.13], [0.788, 4.008, 12.489], [2.06, 1.78, 12.45], [-0.491, 6.237, 12.47], [-2.817, 4.924, 12.494], [-0.206, 0.442, 12.475], [-1.514, 2.678, 12.538], [-2.289, 6.684, 13.648], [-4.599, 5.356, 13.704], [-1.003, 4.452, 13.723], [2.593, 3.554, 13.682], [0.29, 2.215, 13.73], [-3.322, 3.143, 13.74], [2.132, 1.812, 14.957], [0.837, 3.998, 14.927], [-0.542, 6.254, 14.922], [-0.284, 0.423, 14.96], [-1.53, 2.632, 14.931], [-2.789, 4.953, 14.92], [2.568, 3.591, 16.25], [-3.328, 3.152, 16.295], [-4.583, 5.335, 16.266], [0.289, 2.221, 16.257], [-0.96, 4.381, 16.221], [-2.272, 6.653, 16.217], [2.177, 1.847, 17.518], [0.856, 3.946, 17.595], [-0.6, 6.167, 17.53], [-0.332, 0.401, 17.513], [-1.494, 2.594, 17.592], [-2.68, 4.963, 17.531], [2.591, 3.56, 18.878], [-3.31, 3.137, 18.825], [-4.563, 5.298, 18.752], [0.334, 2.139, 18.765], [-0.964, 4.399, 18.773], [-2.288, 6.684, 18.803], [2.086, 1.755, 20.074], [0.739, 3.885, 20.059], [-0.613, 6.16, 20.044], [-0.212, 0.43, 20.076], [-1.376, 2.671, 20.062], [-2.668, 4.973, 20.053]]}}, {"contact_face": "(100)", "contact_strains_percent": [3.5, -4.4], "area_angstrom2": 65.5, "formula": "C64Be51Co58Si73", "electron_barrier_eV": 1.23, "hole_barrier_eV": 1.91, "interface_energy_J_per_m2": 1.15, "rough_electron_barrier_at_the_opposite_face_eV": 0.96, "k_mesh": [6, 2, 1], "largest_force_eV_per_angstrom": 0.371, "relaxation_settled": false, "thickest_mixed_layer_angstrom": 0.6, "contact_atoms": 109, "contact_atoms_over_3.6_angstrom_from_the_semiconductors": 66, "structure_from_the_learned_potential": {"lattice_angstrom": [[4.614, 2.664, 0.0], [-6.152, 10.655, 0.0], [-0.993, 6.473, 35.993]], "species": ["Co", "Co", "Co", "Co", "Co", "Co", "Co", "Co", "Co", "Co", "Be", "Be", "Be", "Be", "Be", "Be", "Be", "Be", "Be", "Be", "Si", "Co", "Co", "Co", "Co", "Co", "Co", "Co", "Co", "Si", "Si", "Si", "Si", "Si", "Si", "Si", "Si", "C", "C", "C", "C", "C", "C", "C", "C", "Si", "Si", "Si", "Si", "Si", "Si", "Si", "Si", "C", "C", "C", "C", "C", "C", "C", "C", "Si", "Si", "Si", "Si", "Si", "Si", "Si", "Si", "C", "C", "C", "C", "C", "C", "C", "C", "Si", "Si", "Si", "Si", "Si", "Si", "Si", "Si", "C", "C", "C", "C", "C", "C", "C", "C", "Si", "Si", "Si", "Si", "Si", "Si", "Si", "Si", "C", "C", "C", "C", "C", "C", "C", "C", "Si", "Si", "Si", "Si", "Si", "Si", "Si", "Si", "C", "C", "C", "C", "C", "C", "C", "C", "Si", "Si", "Si", "Si", "Si", "Si", "Si", "Si", "C", "C", "C", "C", "C", "C", "C", "C", "Si", "Si", "Si", "Si", "Si", "Si", "Si", "Si", "C", "C", "C", "C", "C", "C", "C", "C", "Si", "Si", "Si", "Si", "Si", "Si", "Si", "Si", "Be", "Co", "Co", "Co", "Co", "Co", "Co", "Co", "Co", "Co", "Co", "Be", "Be", "Be", "Be", "Be", "Be", "Be", "Be", "Be", "Be", "Co", "Co", "Co", "Co", "Co", "Co", "Co", "Co", "Co", "Co", "Be", "Be", "Be", "Be", "Be", "Be", "Be", "Be", "Be", "Be", "Co", "Co", "Co", "Co", "Co", "Co", "Co", "Co", "Co", "Co", "Be", "Be", "Be", "Be", "Be", "Be", "Be", "Be", "Be", "Be", "Co", "Co", "Co", "Co", "Co", "Co", "Co", "Co", "Co", "Co", "Be", "Be", "Be", "Be", "Be", "Be", "Be", "Be", "Be", "Be"], "cartesian_positions_angstrom": [[2.612, 4.098, -14.627], [0.054, 8.495, -14.583], [1.322, 6.281, -14.594], [0.216, 2.86, -14.601], [-4.678, 11.363, -14.55], [-3.445, 9.198, -14.54], [-0.986, 4.968, -14.579], [-2.226, 7.09, -14.534], [-1.15, 10.598, -14.504], [-2.362, 12.687, -14.454], [1.02, 4.531, -13.405], [1.887, 2.423, -13.387], [-2.952, 5.315, -13.38], [-1.618, 3.035, -13.379], [-3.019, 10.886, -13.346], [-0.336, 6.873, -13.371], [-0.17, 1.181, -13.3], [-5.097, 9.736, -13.258], [-1.686, 8.853, -13.269], [-4.007, 7.515, -13.249], [-0.944, 4.966, -12.421], [-2.112, 6.83, -12.004], [-1.338, 10.889, -11.979], [0.117, 3.054, -11.961], [2.751, 3.831, -11.947], [-3.37, 9.148, -11.894], [0.022, 8.557, -11.878], [1.346, 6.21, -11.879], [-4.586, 11.504, -11.862], [-6.148, 10.642, -10.512], [-1.535, 2.686, -10.376], [-3.044, 5.343, -10.377], [-3.058, 10.696, -10.356], [-4.542, 7.944, -10.361], [1.571, 2.646, -10.341], [-1.551, 8.084, -10.312], [-0.0, 5.333, -10.267], [-1.506, 11.554, -9.822], [3.105, 3.547, -9.799], [-4.614, 11.544, -9.757], [-1.538, 6.258, -9.75], [0.013, 3.55, -9.747], [1.563, 6.232, -9.746], [-3.076, 8.925, -9.719], [0.035, 8.874, -9.717], [-1.528, 11.542, -7.902], [3.084, 3.548, -7.893], [-4.62, 11.535, -7.88], [0.004, 3.539, -7.854], [-1.549, 6.236, -7.846], [-3.087, 8.898, -7.842], [1.54, 6.22, -7.85], [0.007, 8.874, -7.838], [-3.073, 12.426, -7.287], [1.545, 4.436, -7.268], [-1.535, 4.446, -7.262], [-1.535, 9.773, -7.26], [-0.001, 1.768, -7.26], [-4.626, 9.772, -7.253], [0.002, 7.101, -7.242], [-3.082, 7.117, -7.24], [-3.074, 12.43, -5.364], [-0.0, 1.774, -5.352], [-1.538, 9.775, -5.35], [-4.62, 9.77, -5.349], [0.001, 7.103, -5.339], [-3.076, 7.109, -5.338], [1.543, 4.437, -5.353], [-1.536, 4.442, -5.347], [-1.541, 11.546, -4.728], [1.54, 0.891, -4.732], [-0.002, 8.882, -4.726], [-3.076, 8.886, -4.728], [1.541, 6.214, -4.729], [-1.539, 6.216, -4.724], [3.077, 3.549, -4.732], [0.002, 3.552, -4.732], [-1.538, 11.543, -2.832], [1.538, 0.888, -2.832], [0.0, 8.879, -2.832], [-3.076, 8.879, -2.832], [1.538, 6.215, -2.832], [-1.538, 6.215, -2.832], [3.076, 3.552, -2.832], [0.0, 3.552, -2.832], [0.0, 10.655, -2.209], [-3.076, 10.655, -2.209], [-3.076, 5.327, -2.209], [-1.538, 7.991, -2.209], [-1.538, 2.664, -2.209], [0.0, 5.327, -2.209], [0.0, 0.0, -2.209], [1.538, 2.664, -2.209], [0.0, 10.655, -0.315], [-3.076, 10.655, -0.315], [-3.076, 5.327, -0.315], [-1.538, 7.991, -0.315], [-1.538, 2.664, -0.315], [0.0, 5.327, -0.315], [0.0, 0.0, -0.315], [1.538, 2.664, -0.315], [-1.538, 11.543, 0.315], [1.538, 0.888, 0.315], [0.0, 8.879, 0.315], [-3.076, 8.879, 0.315], [1.538, 6.215, 0.315], [-1.538, 6.215, 0.315], [3.076, 3.552, 0.315], [0.0, 3.552, 0.315], [-1.538, 11.543, 2.203], [1.538, 0.888, 2.203], [0.0, 8.879, 2.203], [-3.076, 8.879, 2.203], [1.538, 6.215, 2.203], [-1.538, 6.215, 2.203], [3.076, 3.552, 2.203], [0.0, 3.552, 2.203], [-3.076, 12.431, 2.826], [0.0, 1.776, 2.826], [-1.538, 9.767, 2.826], [-4.614, 9.767, 2.826], [0.0, 7.103, 2.826], [-3.076, 7.103, 2.826], [1.538, 4.44, 2.826], [-1.538, 4.44, 2.826], [-3.083, 12.432, 4.717], [0.005, 1.771, 4.729], [-1.542, 9.769, 4.704], [-4.613, 9.769, 4.726], [0.006, 7.101, 4.723], [-3.075, 7.098, 4.703], [1.537, 4.449, 4.73], [-1.542, 4.432, 4.716], [-1.548, 11.544, 5.336], [1.549, 0.887, 5.401], [-0.007, 8.888, 5.334], [-3.071, 8.87, 5.34], [1.544, 6.224, 5.402], [-1.54, 6.206, 5.328], [3.073, 3.549, 5.353], [-0.002, 3.549, 5.35], [-1.545, 6.199, 7.197], [-1.554, 11.537, 7.207], [-0.022, 8.898, 7.206], [-3.066, 8.843, 7.215], [-0.011, 3.551, 7.228], [3.069, 3.542, 7.232], [-4.604, 11.531, 7.318], [1.542, 6.235, 7.328], [-4.639, 8.029, 7.828], [-0.016, 5.328, 7.853], [-1.508, 7.941, 7.833], [-1.547, 13.298, 7.859], [-3.11, 5.404, 7.88], [-1.51, 2.626, 7.895], [1.519, 2.707, 7.914], [-3.025, 10.586, 7.918], [-4.774, 8.301, 9.701], [-1.308, 7.626, 9.711], [-3.369, 5.884, 9.73], [-6.106, 10.573, 9.75], [-0.055, 5.402, 9.746], [-1.292, 2.279, 9.77], [-2.628, 9.929, 9.758], [1.252, 3.199, 9.785], [-3.752, 11.871, 10.101], [-3.053, 7.964, 10.995], [-0.738, 9.305, 10.996], [0.576, 1.594, 11.11], [-4.338, 10.096, 11.104], [2.963, 2.972, 11.124], [-1.942, 11.48, 11.119], [0.451, 7.125, 11.122], [1.658, 5.051, 11.136], [-1.766, 5.847, 11.14], [-0.573, 3.76, 11.152], [-3.588, 6.236, 12.439], [-2.51, 9.697, 12.44], [-3.758, 11.858, 12.452], [-2.365, 4.118, 12.469], [-1.278, 7.575, 12.464], [-4.81, 8.364, 12.472], [1.163, 3.34, 12.501], [-1.153, 2.02, 12.507], [-6.059, 10.528, 12.522], [-0.053, 5.449, 12.564], [-0.745, 9.306, 13.695], [-3.05, 7.974, 13.696], [-1.982, 11.437, 13.721], [-4.278, 10.111, 13.719], [0.634, 1.597, 13.739], [2.935, 2.925, 13.74], [-1.836, 5.849, 13.747], [0.488, 7.19, 13.745], [-0.603, 3.72, 13.767], [1.714, 5.059, 13.766], [-4.821, 8.375, 14.99], [-3.598, 6.257, 15.014], [-2.365, 4.127, 15.036], [-1.132, 1.983, 15.031], [-6.054, 10.51, 15.002], [-2.511, 9.704, 14.995], [-1.286, 7.582, 15.006], [-0.064, 5.458, 15.028], [1.174, 3.323, 15.028], [-3.747, 11.843, 15.009], [-0.75, 9.311, 16.281], [0.48, 7.182, 16.306], [1.709, 5.052, 16.314], [2.941, 2.918, 16.301], [-1.978, 11.441, 16.284], [-3.055, 7.98, 16.279], [-1.827, 5.853, 16.313], [-0.594, 3.717, 16.313], [0.635, 1.587, 16.299], [-4.286, 10.109, 16.28], [-4.817, 8.379, 17.568], [-3.592, 6.246, 17.581], [-2.355, 4.123, 17.586], [-1.137, 1.987, 17.59], [-6.055, 10.516, 17.572], [-2.522, 9.708, 17.57], [-1.284, 7.576, 17.583], [-0.065, 5.446, 17.59], [1.174, 3.321, 17.592], [-3.752, 11.843, 17.575], [-0.75, 9.311, 18.85], [0.492, 7.169, 18.871], [1.708, 5.056, 18.881], [2.942, 2.917, 18.874], [-1.979, 11.445, 18.844], [-3.05, 7.97, 18.851], [-1.825, 5.842, 18.896], [-0.598, 3.718, 18.888], [0.628, 1.591, 18.87], [-4.294, 10.113, 18.85], [-4.802, 8.375, 20.115], [-3.605, 6.215, 20.132], [-2.357, 4.112, 20.18], [-1.156, 1.998, 20.149], [-6.059, 10.531, 20.147], [-2.533, 9.701, 20.107], [-1.245, 7.568, 20.122], [-0.058, 5.446, 20.171], [1.174, 3.337, 20.136], [-3.766, 11.848, 20.142]]}, "structure_relaxed_in_r2scan": {"lattice_angstrom": [[4.614, 2.664, 0.0], [-6.152, 10.655, 0.0], [-0.99, 6.416, 36.182]], "species": ["Co", "Co", "Co", "Co", "Co", "Co", "Co", "Co", "Co", "Co", "Be", "Be", "Be", "Be", "Be", "Be", "Be", "Be", "Be", "Be", "Si", "Co", "Co", "Co", "Co", "Co", "Co", "Co", "Co", "Si", "Si", "Si", "Si", "Si", "Si", "Si", "Si", "C", "C", "C", "C", "C", "C", "C", "C", "Si", "Si", "Si", "Si", "Si", "Si", "Si", "Si", "C", "C", "C", "C", "C", "C", "C", "C", "Si", "Si", "Si", "Si", "Si", "Si", "Si", "Si", "C", "C", "C", "C", "C", "C", "C", "C", "Si", "Si", "Si", "Si", "Si", "Si", "Si", "Si", "C", "C", "C", "C", "C", "C", "C", "C", "Si", "Si", "Si", "Si", "Si", "Si", "Si", "Si", "C", "C", "C", "C", "C", "C", "C", "C", "Si", "Si", "Si", "Si", "Si", "Si", "Si", "Si", "C", "C", "C", "C", "C", "C", "C", "C", "Si", "Si", "Si", "Si", "Si", "Si", "Si", "Si", "C", "C", "C", "C", "C", "C", "C", "C", "Si", "Si", "Si", "Si", "Si", "Si", "Si", "Si", "C", "C", "C", "C", "C", "C", "C", "C", "Si", "Si", "Si", "Si", "Si", "Si", "Si", "Si", "Be", "Co", "Co", "Co", "Co", "Co", "Co", "Co", "Co", "Co", "Co", "Be", "Be", "Be", "Be", "Be", "Be", "Be", "Be", "Be", "Be", "Co", "Co", "Co", "Co", "Co", "Co", "Co", "Co", "Co", "Co", "Be", "Be", "Be", "Be", "Be", "Be", "Be", "Be", "Be", "Be", "Co", "Co", "Co", "Co", "Co", "Co", "Co", "Co", "Co", "Co", "Be", "Be", "Be", "Be", "Be", "Be", "Be", "Be", "Be", "Be", "Co", "Co", "Co", "Co", "Co", "Co", "Co", "Co", "Co", "Co", "Be", "Be", "Be", "Be", "Be", "Be", "Be", "Be", "Be", "Be"], "cartesian_positions_angstrom": [[2.66, 4.081, -14.71], [0.051, 8.602, -14.662], [1.344, 6.313, -14.609], [0.211, 2.943, -14.644], [-4.674, 11.404, -14.623], [-3.425, 9.223, -14.653], [-1.01, 5.072, -14.607], [-2.23, 7.178, -14.785], [-1.21, 10.749, -14.618], [-2.341, 12.714, -14.594], [1.066, 4.556, -13.427], [1.855, 2.442, -13.4], [-2.978, 5.343, -13.403], [-1.601, 3.061, -13.384], [-3.075, 10.896, -13.35], [-0.306, 6.966, -13.44], [-0.133, 1.268, -13.345], [-5.043, 9.796, -13.287], [-1.645, 8.97, -13.338], [-4.095, 7.58, -13.32], [-0.921, 5.084, -12.433], [-2.155, 7.008, -12.322], [-1.32, 10.897, -12.046], [0.135, 3.122, -11.982], [2.815, 3.815, -11.959], [-3.368, 9.164, -11.966], [0.038, 8.608, -11.908], [1.348, 6.221, -11.881], [-4.631, 11.512, -11.866], [-6.145, 10.634, -10.491], [-1.527, 2.677, -10.376], [-2.991, 5.379, -10.408], [-3.053, 10.654, -10.376], [-4.554, 7.925, -10.382], [1.575, 2.64, -10.346], [-1.549, 7.92, -10.372], [0.003, 5.32, -10.258], [-1.515, 11.541, -9.812], [3.113, 3.536, -9.779], [-4.598, 11.526, -9.756], [-1.503, 6.192, -9.609], [0.027, 3.538, -9.724], [1.577, 6.237, -9.752], [-3.05, 8.86, -9.746], [0.025, 8.842, -9.751], [-1.53, 11.526, -7.906], [3.085, 3.538, -7.89], [-4.614, 11.521, -7.888], [0.007, 3.523, -7.847], [-1.538, 6.201, -7.784], [-3.078, 8.868, -7.873], [1.546, 6.215, -7.864], [0.006, 8.852, -7.875], [-3.072, 12.414, -7.273], [1.546, 4.428, -7.258], [-1.53, 4.412, -7.217], [-1.534, 9.753, -7.263], [0.006, 1.751, -7.248], [-4.617, 9.753, -7.258], [0.014, 7.093, -7.218], [-3.087, 7.096, -7.228], [-3.073, 12.421, -5.366], [0.003, 1.762, -5.353], [-1.537, 9.761, -5.36], [-4.616, 9.759, -5.36], [0.007, 7.099, -5.336], [-3.083, 7.1, -5.343], [1.543, 4.431, -5.355], [-1.535, 4.424, -5.335], [-1.538, 11.536, -4.726], [1.541, 0.88, -4.727], [-0.003, 8.875, -4.714], [-3.076, 8.877, -4.722], [1.54, 6.204, -4.712], [-1.539, 6.209, -4.718], [3.078, 3.542, -4.725], [0.007, 3.54, -4.72], [-1.538, 11.543, -2.832], [1.538, 0.888, -2.832], [0.0, 8.879, -2.832], [-3.076, 8.879, -2.832], [1.538, 6.215, -2.832], [-1.538, 6.215, -2.832], [3.076, 3.552, -2.832], [0.0, 3.552, -2.832], [0.0, 10.655, -2.209], [-3.076, 10.655, -2.209], [-3.076, 5.327, -2.209], [-1.538, 7.991, -2.209], [-1.538, 2.664, -2.209], [0.0, 5.327, -2.209], [0.0, 0.0, -2.209], [1.538, 2.664, -2.209], [0.0, 10.655, -0.315], [-3.076, 10.655, -0.315], [-3.076, 5.327, -0.315], [-1.538, 7.991, -0.315], [-1.538, 2.664, -0.315], [0.0, 5.327, -0.315], [0.0, 0.0, -0.315], [1.538, 2.664, -0.315], [-1.538, 11.543, 0.315], [1.538, 0.888, 0.315], [0.0, 8.879, 0.315], [-3.076, 8.879, 0.315], [1.538, 6.215, 0.315], [-1.538, 6.215, 0.315], [3.076, 3.552, 0.315], [0.0, 3.552, 0.315], [-1.538, 11.543, 2.203], [1.538, 0.888, 2.203], [0.0, 8.879, 2.203], [-3.076, 8.879, 2.203], [1.538, 6.215, 2.203], [-1.538, 6.215, 2.203], [3.076, 3.552, 2.203], [0.0, 3.552, 2.203], [-3.076, 12.431, 2.826], [0.0, 1.776, 2.826], [-1.538, 9.767, 2.826], [-4.614, 9.767, 2.826], [0.0, 7.103, 2.826], [-3.076, 7.103, 2.826], [1.538, 4.44, 2.826], [-1.538, 4.44, 2.826], [-3.081, 12.43, 4.72], [0.006, 1.77, 4.734], [-1.541, 9.768, 4.705], [-4.612, 9.768, 4.729], [0.005, 7.099, 4.727], [-3.075, 7.095, 4.704], [1.538, 4.446, 4.734], [-1.542, 4.431, 4.718], [-1.548, 11.543, 5.328], [1.552, 0.886, 5.398], [-0.007, 8.887, 5.328], [-3.068, 8.864, 5.326], [1.545, 6.223, 5.396], [-1.54, 6.203, 5.322], [3.075, 3.546, 5.349], [-0.004, 3.55, 5.343], [-1.544, 6.201, 7.196], [-1.548, 11.535, 7.206], [-0.019, 8.899, 7.206], [-3.061, 8.84, 7.202], [-0.01, 3.551, 7.226], [3.069, 3.546, 7.237], [-4.601, 11.527, 7.327], [1.536, 6.234, 7.331], [-4.632, 8.033, 7.814], [-0.023, 5.326, 7.849], [-1.504, 7.94, 7.822], [-1.548, 13.294, 7.86], [-3.108, 5.408, 7.876], [-1.51, 2.629, 7.89], [1.516, 2.712, 7.902], [-3.013, 10.569, 7.897], [-4.759, 8.298, 9.687], [-1.313, 7.646, 9.703], [-3.35, 5.866, 9.731], [-6.112, 10.579, 9.75], [-0.062, 5.395, 9.742], [-1.302, 2.306, 9.767], [-2.637, 9.96, 9.749], [1.266, 3.181, 9.786], [-3.757, 11.885, 10.184], [-3.048, 7.98, 11.0], [-0.74, 9.321, 10.987], [0.566, 1.593, 11.132], [-4.344, 10.093, 11.115], [2.976, 2.988, 11.146], [-1.921, 11.493, 11.126], [0.435, 7.126, 11.109], [1.655, 5.036, 11.136], [-1.761, 5.864, 11.161], [-0.559, 3.76, 11.164], [-3.627, 6.217, 12.403], [-2.503, 9.716, 12.428], [-3.752, 11.87, 12.468], [-2.399, 4.095, 12.44], [-1.248, 7.617, 12.431], [-4.807, 8.352, 12.468], [1.176, 3.351, 12.496], [-1.177, 2.039, 12.509], [-6.067, 10.534, 12.533], [-0.015, 5.466, 12.544], [-0.749, 9.318, 13.683], [-3.026, 7.94, 13.73], [-1.983, 11.454, 13.735], [-4.265, 10.091, 13.719], [0.62, 1.624, 13.726], [2.929, 2.948, 13.781], [-1.843, 5.872, 13.763], [0.492, 7.187, 13.733], [-0.627, 3.773, 13.772], [1.714, 5.053, 13.812], [-4.855, 8.358, 14.965], [-3.709, 6.208, 15.043], [-2.402, 4.125, 15.062], [-1.085, 2.016, 15.053], [-6.02, 10.536, 14.974], [-2.475, 9.728, 14.965], [-1.183, 7.658, 15.039], [-0.04, 5.493, 15.059], [1.128, 3.299, 15.052], [-3.778, 11.831, 14.972], [-0.785, 9.379, 16.332], [0.498, 7.162, 16.355], [1.732, 5.024, 16.372], [2.951, 2.909, 16.367], [-2.002, 11.488, 16.352], [-3.06, 7.998, 16.315], [-1.866, 5.924, 16.343], [-0.618, 3.764, 16.328], [0.662, 1.552, 16.312], [-4.252, 10.066, 16.306], [-4.823, 8.386, 17.668], [-3.711, 6.212, 17.637], [-2.354, 4.144, 17.633], [-1.012, 2.051, 17.626], [-5.942, 10.567, 17.67], [-2.517, 9.72, 17.672], [-1.189, 7.664, 17.641], [-0.077, 5.459, 17.634], [1.062, 3.253, 17.629], [-3.843, 11.777, 17.673], [-0.778, 9.374, 18.944], [0.506, 7.158, 18.922], [1.746, 5.004, 18.872], [2.949, 2.918, 18.906], [-1.997, 11.49, 18.945], [-3.023, 7.933, 18.922], [-1.85, 5.895, 18.968], [-0.63, 3.778, 18.938], [0.635, 1.598, 18.957], [-4.258, 10.065, 18.959], [-4.793, 8.379, 20.269], [-3.707, 6.18, 20.221], [-2.43, 4.066, 20.212], [-1.098, 2.075, 20.197], [-5.948, 10.56, 20.259], [-2.528, 9.701, 20.262], [-1.156, 7.646, 20.205], [0.023, 5.488, 20.198], [1.085, 3.339, 20.178], [-3.828, 11.772, 20.251]]}}], "notes_on_the_results": {"notes": ["the relaxation of cell 2 stopped before it had settled, so those values aren't a fully relaxed interface's", "the search could add or remove atoms at the chemical potentials given, as if from a reservoir, and the interface energy includes what that gained; had the two crystals been their only source, with pure elements left over, the same cells would give 1.62 J/m², or less if those elements reacted in turn"]}, "run_times": ["structure search with the learned potential PET-MAD, 6 runs (113 to 246 atoms): 743 to 1,553 s each on 16 vCPUs (AMD EPYC).", "r²SCAN relaxation in our DFT code (151 atoms): 3,354 s on 16 vCPUs (Intel Xeon).", "r²SCAN single point in our DFT code (151 atoms): 3,175 s on 16 vCPUs (AMD EPYC).", "r²SCAN relaxation in our DFT code (246 atoms): 10,493 s on 16 vCPUs (Intel Xeon).", "r²SCAN single point in our DFT code (246 atoms): 745 s on 16 vCPUs (AMD EPYC)."]}